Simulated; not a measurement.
{"formula": "RbBeInBr4", "space_group": "P2_1/m", "property": "band gap", "method": {"name": "HSE06, without phonons or spin–orbit coupling, but for the values that name the coupling", "program": "dft"}, "notes": ["HSE06's band edges were sought on its k-mesh, at points where the ground state's bands lie at or near their edges, and where its own levels pointed to a narrower gap. So a place that symmetry doesn't fix is usually taken from those bands, and is only rough.", "Coordinates of k are in the reciprocal axes of the conventional cell."], "structure": {"cell": {"a": 6.873, "b": 7.102, "c": 9.366, "beta": 108.47}, "sites": [["Rb", "2e", 0.2083, 0.25, 0.0298], ["Be", "2e", 0.8228, 0.25, 0.2309], ["In", "2e", 0.2963, 0.25, 0.5788], ["Br", "2e", 0.5989, 0.25, 0.3511], ["Br", "2e", 0.6804, 0.25, 0.9841], ["Br", "4f", 0.0262, 0.0046, 0.2962]], "relaxed_in": "r²SCAN+rVV10", "starting_structure": "a calculated one from the Alexandria database"}, "values": {"band_gap_eV": 4.28, "gap_type": "indirect", "valence_top_at": "zone-boundary point k = (0, 0.5, 0.5)", "conduction_bottom_at": "zone-boundary point k = (0, 0, 0.5)", "least_direct_gap_eV": 4.61, "least_direct_gap_at": "near k = (0, 0.41, 0.5)", "band_gap_with_spin_orbit_eV": 4.23}, "ground_state": {"method": "r²SCAN+rVV10", "program": "dft", "energy_above_hull_meV_per_atom": 6, "band_gap_eV": 3.8, "magnetic_order": "none"}, "notes_on_the_results": {"notes": ["The gap with spin–orbit coupling is HSE06's, less the 0.05 eV that the coupling takes from the gap in r²SCAN on this structure."], "on_the_method": {"known_error": "In our tests on ten ionic halides to which it gave 4 to 6 eV, HSE06 was 1.1 to 2.6 eV narrower than the measured band gap."}}, "run_times": {"this_property": ["HSE06 single point with band energies (14 atoms, 18 k-points, bands at 8 k-points): 11 s on 16 vCPUs (Intel Xeon).", "r²SCAN single point, 2 runs (14 atoms): 7 s (24 k-points) and 15 s (90 k-points) on 4 vCPUs (Intel Xeon).", "r²SCAN single point with band energies, 3 runs (14 atoms, 24 k-points): from 5 s (bands at 30 k-points) to 24 s (bands at 77 k-points) on 16 vCPUs (Intel Xeon), summing to 36 s.", "r²SCAN+SOC single point with band energies (14 atoms, 24 k-points, with a search for the band edges over many further k-points): 13 s on 16 vCPUs (Intel Xeon).", "Together these used 17 vCPU-minutes.", "Of these, the runs added for a study of the band edges with spin–orbit coupling (methods run: r²SCAN, r²SCAN+SOC) used 15 vCPU-minutes.", "A calculation may also rest on runs that weren't added for it."]}}